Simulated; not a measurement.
{"film": "amorphous In–Ga–Zn oxide (In:Ga:Zn = 1:1:2)", "defect": "one H in an oxygen vacancy", "method": "Plane-wave PAW DFT in VASP 6.6.1, with the potentials In_d, Ga_d_GW, Zn, O and H, at 450 eV, in a periodic amorphous cell of about 72 metal atoms, made self-consistent at the one k-point (¼, ¼, ¼). Each run begins with a rough one in PBEsol, which in a charged cell gives a BRMIX warning, as it starts from neutral atoms. Every run is a single point at a structure that r²SCAN relaxed in our DFT code, in a cell that a learned potential had quenched. A defect's structure is a minimum from a search about one site. It needn't be the lowest there, nor its charge the stable one. The cell has one defect for about 100 O, and a uniform background cancels any charge. Its O are matched to the perfect film's by the least movement, which also names any vacant site, and a distance from the defect is from the nearest of that site and its H. r²SCAN and LAK are meta-GGAs, and HSE06 is a screened hybrid. A quadrupole coupling, as NMR sees it, is C_Q = eQV_zz/h, where V_zz is the largest principal value in size of the electric field gradient at the nucleus, with the atoms at rest and no spin. η is that tensor's asymmetry, from 0 to 1, and near 1 the sign of C_Q means little. Q is 2.85783 for ²H, −25.58 for ¹⁷O, 772 for ¹¹⁵In, 107 for ⁷¹Ga and 122 for ⁶⁷Zn, in mb (Pyykkö, Mol. Phys. 116, 1328, 2018), the last good to 8%. The cores are frozen, so their polarisation is left out. The atoms described are any H, any hydroxyl's O, the nearest metal to any H on metal and, where electrons are trapped, the nearby metal or pair of metals whose spheres gain most s electrons in r²SCAN. Beside an H, those must also match the metals that hold the electrons in our DFT code. If that leaves no O or no metal, the most changed one is added, which is that within 4 Å whose 1s level the defect moves most, up or down. In, Ga and Zn count as bonded to O within 2.65, 2.35 and 2.5 Å, and to H within 2.45, 2.2 and 2.25, and H to O within 1.3.", "film's_making": "The film is modelled by 8 cubic, periodic and stoichiometric cells of 162 atoms, with no surface and no hydrogen of their own. A learned potential cooled each from a melt, at 30 K/ps from 1,900 to 700 K, at no pressure. Most compositions were cooled more slowly, but those like this one then tend to crystallise. r²SCAN relaxed the cells to zero pressure, though a cube keeps a shear stress of about 1 GPa, and aged them: it put a vacancy (neutral, and +2) or a proton at each O, or a hydride beside each metal atom, relaxed, undid that and relaxed again, and kept any form that was over 0.04 eV lower with no O–O or metal–metal bond. A wider search can still find lower ones. A sputtered or ALD film isn't made so, and its structure may differ.", "known_errors": "Against PySCF's r²SCAN with all electrons in 11 small molecules, the gradients at In, Ga and Zn were on average 10 to 12% too small with the usual potentials, and 2 to 4% with semicore ones, which free the next s and p shells. With either they were about 4% too small at O, and 3% too large at H. In four cells of amorphous InGaZnO₄, semicore potentials raised In's by 10%, Ga's by 9% and Zn's by 4%. No value here is corrected for that. In five defects' cells with the usual potentials, a cutoff of 600 eV or four k-points moved an element's in r²SCAN by under 1% on average. No larger cell was tried, and no second code has repeated a film.", "lab_check": "Against seven measured couplings of Zn, Ga and O in crystalline oxides and hydroxides, r²SCAN's median miss was 20%, which misses our bar of 15%, LAK's 20% and HSE06's 18%. r²SCAN's were 20 to 26% too small at three Ga, 43% at the one Zn, and up to 17% too large at three O. With semicore potentials, which we tried afterwards, its median miss was 18%. We found none at In or H, or in a film.", "series": "Quadrupole couplings: single H atoms in oxygen vacancies in amorphous In–Ga–Zn oxide (In:Ga:Zn = 1:1:2)", "cell": {"name": "cell 4, site 136", "atoms_with_no_defect": "In18 Ga18 Zn36 O90", "side_Å": 12.73, "film's_density_g/cm³": 5.67}, "charge": "−1", "hydrogen_is": "H on metal", "metals_about_the_vacant_site_in_the_perfect_film": "InGaZn2", "atoms_within_4_Å_of_the_defect_or_described_below,_by_their_numbers_in_this_cell,_xyz_in_Å": "the vacant site: 0.07 0.37 -0.91; H 161: 0.00 0.00 0.00; Zn 59: -0.98 -1.25 -0.22; Ga 35: 0.86 0.49 1.42; In 9: -0.54 0.98 -3.07; Zn 46: 1.40 -0.57 -2.60; O 118: 1.33 -1.31 1.82; O 106: -0.28 1.85 1.91; O 101: 2.56 1.01 0.90; O 137: -2.76 -0.58 -0.80; O 144: 2.35 -1.60 -1.18; Zn 48: 1.73 -2.53 0.40; O 160: -0.64 3.41 -0.71; O 100: -0.98 -2.73 -1.54; O 113: 2.84 0.77 -2.65; O 157: -1.92 -2.46 1.08; O 75: -2.42 1.93 -2.63; Ga 28: -3.29 1.11 -1.14; O 105: 0.57 2.72 -3.62; In 2: 3.73 0.06 -0.72; Ga 24: 2.30 2.53 -2.94; O 143: 1.32 0.45 3.64; O 151: 2.49 3.44 -1.37", "about_this_form": ["A wider search in r²SCAN has since found a lower form at this site and charge.", "Its H is bonded as at charge +1, and metals nearby trap the two further electrons. Except in Ga-rich films with no In, such forms nearly always lie over their site's form at +1 in HSE06, even with the Fermi level at the conduction edge.", "The film doesn't go back once this defect is undone, so its changes include a lasting rearrangement."], "nuclei": [{"nucleus": "²H of atom 161", "is": "an H on metal", "neighbours_(and_how_many_O_each_metal_has)": "Zn at 1.61 Å (3 O), Ga at 1.73 Å (4 O); nearest O at 2.61 and 2.68 Å", "C_Q_MHz": {"r²SCAN": 0.08, "LAK": 0.082, "HSE06": 0.082}, "η": {"r²SCAN": 0.27, "LAK": 0.27, "HSE06": 0.27}}, {"nucleus": "¹⁷O of atom 160", "is": "the most changed O within 4 Å", "neighbours_(and_how_many_O_each_metal_has)": "Zn at 1.88 Å (4 O), Zn at 1.90 Å (4 O), In at 2.13 Å (5 O)", "from_the_defect_Å": 3.12, "in_the_perfect_film": "Zn at 1.91 Å (4 O), Zn at 1.98 Å (4 O), In at 2.04 Å (4 O), In at 2.32 Å (6 O)", "moved_from_there_Å": 0.25, "in_the_perfect_film_in_r²SCAN": {"C_Q_MHz": -2.49, "η": 0.7}, "C_Q_MHz": {"r²SCAN": 3.32, "LAK": 3.11, "HSE06": 3.46}, "η": {"r²SCAN": 0.74, "LAK": 0.72, "HSE06": 0.76}}, {"nucleus": "⁶⁷Zn of atom 59", "is": "the nearest metal to an H on metal", "neighbours": "O at 1.98, 1.98 and 2.02 Å; H at 1.61 Å; nearest metal Zn at 2.94 Å", "from_the_defect_Å": 1.61, "in_the_perfect_film": "O at 2.00, 2.01, 2.05, 2.05 and 2.25 Å; nearest metal Ga at 2.87 Å", "moved_from_there_Å": 0.22, "in_the_perfect_film_in_r²SCAN": {"C_Q_MHz": -9.7, "η": 0.74}, "C_Q_MHz": {"r²SCAN": -17.1, "LAK": -17.5, "HSE06": -18.1}, "η": {"r²SCAN": 0.22, "LAK": 0.22, "HSE06": 0.22}}, {"nucleus": "¹¹⁵In of atom 9", "is": "a metal with a share of the trapped electrons", "neighbours": "O at 2.14, 2.15 and 2.26 Å; nearest metal Zn at 2.53 Å", "from_the_defect_Å": 2.33, "in_the_perfect_film": "O at 2.03, 2.03, 2.04 and 2.09 Å; nearest metal Zn at 3.16 Å", "moved_from_there_Å": 1.53, "s_electrons_gained_in_r²SCAN": 0.21, "in_the_perfect_film_in_r²SCAN": {"C_Q_MHz": 123, "η": 0.45}, "C_Q_MHz": {"r²SCAN": -320, "LAK": -335, "HSE06": -339}, "η": {"r²SCAN": 0.43, "LAK": 0.41, "HSE06": 0.41}}, {"nucleus": "⁶⁷Zn of atom 46", "is": "a metal with a share of the trapped electrons", "neighbours": "O at 1.97, 2.00 and 2.01 Å; nearest metal In at 2.53 Å", "from_the_defect_Å": 2.34, "in_the_perfect_film": "O at 1.87, 1.91, 2.03 and 2.08 Å; nearest metal In at 3.05 Å", "moved_from_there_Å": 0.24, "s_electrons_gained_in_r²SCAN": 0.05, "in_the_perfect_film_in_r²SCAN": {"C_Q_MHz": -26.8, "η": 0.47}, "C_Q_MHz": {"r²SCAN": 17.8, "LAK": 18.3, "HSE06": 18.4}, "η": {"r²SCAN": 0.32, "LAK": 0.3, "HSE06": 0.33}}], "other_atoms_within_4_Å": {"columns": "the atom (and its neighbours), its distance from the defect in Å, C_Q in MHz in the perfect film in r²SCAN, the same here in r²SCAN, LAK and HSE06, and η here in r²SCAN", "rows": ["Ga 35 (4 O and 1 H, was 4 O) 1.73 19.0 22.8 22.9 23.8 0.88", "O 118 (InGaZn2) 2.61 2.45 2.49 2.29 2.62 0.89", "O 106 (In2Ga) 2.68 -4.29 -5.18 -4.88 -5.39 0.49", "O 101 (InGaZn2) 2.89 3.35 3.91 3.64 4.05 0.33", "O 137 (In2GaZn) 2.93 -3.66 -3.87 -3.67 -4.03 0.36", "O 144 (In2Zn2) 3.03 1.84 1.87 1.84 1.90 0.27", "Zn 48 (3 O) 3.09 47.6 53.3 54.2 53.8 0.29", "O 100 (InZn3) 3.29 -3.26 -3.62 -3.49 -3.82 0.92", "O 113 (InGaZn) 3.30 3.71 -3.16 -2.96 -3.38 0.82", "O 157 (InZn3) 3.31 3.26 3.24 2.94 3.43 0.53", "O 75 (InGa2Zn, was InGa2) 3.40 5.55 1.87 1.77 2.01 0.48", "Ga 28 (4 O) 3.45 26.9 28.1 28.2 29.1 0.38", "O 105 (InGaZn) 3.62 4.23 4.53 4.22 4.74 0.20", "In 2 (6 O) 3.68 197 183 181 193 0.63", "Ga 24 (4 O) 3.71 13.5 8.3 8.2 8.6 0.68", "O 143 (In3Ga, was In3Zn) 3.89 -3.41 2.47 2.27 2.64 0.41", "O 151 (GaZn2) 3.94 4.98 5.39 4.99 5.59 0.23"]}, "run_times": ["r²SCAN ground state, with core levels and field gradients, in VASP, 2 runs (162 atoms): 626 to 636 s each on 16 vCPUs (AMD EPYC, Intel Xeon).", "LAK ground state, with core levels and field gradients, in VASP (162 atoms): 589 s on 16 vCPUs (AMD EPYC).", "HSE06 ground state, with core levels and field gradients, in VASP (162 atoms): 2,956 s on 16 vCPUs (Intel Xeon)."]}